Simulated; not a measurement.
{"formula": "CuInHfSe3", "space_group": "P2_1/m", "property": "refractive index and optical absorption", "method": {"name": "r²SCAN by independent particles, moved to HSE06's gap, without excitons, local fields, phonons or spin–orbit coupling", "program": "dft", "known_error": "In our tests on 54 crystals with direct gaps over 1.2 eV, it missed the refractive index measured below the gap by 3% on average, while Abbe numbers were about a quarter too high, and absorption near the edge was often only half the measured."}, "notes": ["The onsets share the error of HSE06's gap. In our tests on nine compounds of Cu with an early transition metal, HSE06 was usually too wide, by 0.3 eV on average, and in two such oxides of Ag it was within 0.25.", "Coordinates of k are in the reciprocal axes of the conventional cell.", "The remaining notes are on the crystal's structure and ground state.", "r²SCAN puts Cu's and Ag's filled d levels too high, so such a compound's gap is typically 0.6 to 1.1 eV too narrow, and can close."], "caution": "Some of these results are doubtful; see the notes after them.", "values": {"refractive_index_at_long_wavelengths": 3.11, "electronic_permittivity": 9.66, "refractive_index_at_589_nm": 3.68, "refractive_index_at_589_nm_by_polarisation": {"at 19° from a": 3.47, "at 41° from c": 3.75, "along b": 3.83}, "birefringence_at_long_wavelengths": 0.145, "birefringence_at_589_nm": 0.362, "abbe_number": null, "onset_of_direct_absorption_at_1_per_μm_eV": 1.45, "onset_above_band_gap_eV": 0.38, "onset_of_direct_absorption_at_10_per_μm_eV": 2.52, "direct_absorption_at_589_nm_per_μm": 4.5, "efficiency_of_an_ideal_solar_cell_0.5_μm_thick_by_direct_absorption_percent": 21.5}, "structure": {"cell": {"a": 8.098, "b": 3.833, "c": 10.171, "beta": 112.44}, "sites": [["Cu", "2e", 0.0773, 0.25, 0.1001], ["In", "2e", 0.275, 0.25, 0.8062], ["Hf", "2e", 0.6954, 0.25, 0.6666], ["Se", "2e", 0.0784, 0.25, 0.3389], ["Se", "2e", 0.5577, 0.25, 0.3738], ["Se", "2e", 0.7537, 0.25, 0.9375]], "relaxed_in": "r²SCAN", "starting_structure": "a calculated one from the Open Quantum Materials Database"}, "ground_state": {"method": "r²SCAN", "program": "dft", "energy_above_hull_meV_per_atom": 80, "magnetic_order": "none"}, "notes_on_the_results": {"notes": ["Every transition is moved up by 0.51 eV, which makes the least direct gap 1.25 eV, as in HSE06. The band gap in HSE06 is 1.07 eV, and without phonons nothing is absorbed between the two.", "The transition across r²SCAN's least direct gap, at a point near k = (0.06, 0, 0.11), is forbidden or nearly so: its Kane energy 2|p|²/m is under 0.01 eV. The first transition at that point whose mean Kane energy is 1 eV or more lies 1.52 eV higher.", "The polarisations' onsets lie close together: their spread, from where one reaches 1 per μm to where all do, is 0.03 eV.", "Up to 8 eV, the mean ε₂, smoothed by 0.1 eV, has peaks of 1.2 at 1.6 eV and 14 at 3.5 eV.", "Light of 589 nm lies above the direct gap, so the index there is the real part of a complex one, which we haven't tested and which can change fast with the wavelength. The mean index rises by 0.7694 from 656 to 486 nm, for an Abbe number of 3.5, which doesn't count, since the crystal absorbs at or near those wavelengths.", "Sunlight (AM1.5G) offers 44.8 mA/cm² above the band gap of 1.07 eV, of which a film 500 nm thick on a mirror, with no reflection at its front, absorbs 30.3 by direct transitions. With only the radiative loss of a perfect absorber with that gap, a film's efficiency would be 21.5%.", "Spin–orbit coupling, which is left out, narrows the band gap by 0.05 eV, but hardly changes the least direct one."]}, "run_times": {"this_property": ["HSE06 single point with band energies (12 atoms, 70 k-points, bands at 8 k-points): 37 s on 16 vCPUs (AMD EPYC).", "HSE06 single point (12 atoms, 70 k-points): 33 s on 16 vCPUs (AMD EPYC).", "r²SCAN single point with independent-particle optics (12 atoms, 120 k-points, 60-point k-mesh for the optics, 170 bands, k·p interpolation between the k-points): 1.7 min on 4 vCPUs (AMD EPYC).", "r²SCAN single point with independent-particle optics (12 atoms, 120 k-points, 1 k-point for the optics, 29 empty bands): 57 s on 4 vCPUs (AMD EPYC).", "Together these used 29 vCPU-minutes."]}}